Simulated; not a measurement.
{"formula": "TiVN", "space_group": "P2_1/c", "property": "relaxed structure and formation energy", "method": {"name": "r²SCAN", "program": "dft", "known_error": "On compounds other than oxides and halides in our tests, it missed measured formation enthalpies by 0.06 eV per atom and volumes by 1.6% on average. Its competing phases and elements may have used any of our builds. Put on one zero, their energies agreed within 0.13 meV per atom in nine of ten, but about one magnetic run in fifty ended in another state."}, "notes": ["A learned potential took the relaxation's first steps, and DFT finished it. No distortion of lower symmetry was looked for, except any that an order of spins or orbitals brings, so the crystal may be unstable against one.", "The hull is built from a list of measured and predicted phases of these elements, in the same method. Most of those were relaxed by a learned potential and then loosely by DFT, which in a few left the potential's cell as it was.", "In our tests the cohesive energies of 22 transition metals missed by 0.4 eV per atom on average, and a compound carries its elements' errors in proportion.", "The states at the Fermi level are averaged over about 0.1 eV.", "The formation energy is relative to ω-Ti (lower in r²SCAN than its usual form), bcc V and N₂ molecules."], "values": {"formation_energy_eV_per_atom": -1.251, "energy_above_hull_meV_per_atom": 97, "cohesive_energy_eV_per_atom": 5.97, "band_gap_eV": 0.0, "states_at_fermi_level_per_eV_per_atom": 0.46, "unenhanced_sommerfeld_coefficient_mJ_per_K2_per_mol_of_atoms": 1.07, "density_g_per_cm3": 5.59, "volume_Å3_per_atom": 11.17, "magnetic_order": "none", "dimensions_of_bonding": 3, "is_polar": false, "nearest_neighbours_Å": {"V–N": 1.99, "Ti–N": 2.06}, "neighbours": {"Ti": "3 N (2 at 2.06 and 1 at 2.07 Å), 6 V at 2.83 to 2.94 Å and 6 Ti (3 at 2.84, 1 at 2.87 and 2 at 2.91 Å)", "V": "3 N (1 at 1.99, 1 at 2.00 and 1 at 2.03 Å), 6 V at 2.70 to 2.91 Å and 6 Ti at 2.83 to 2.94 Å", "N": "3 V (1 at 1.99, 1 at 2.00 and 1 at 2.03 Å) and 3 Ti (2 at 2.06 and 1 at 2.07 Å) [NV₃Ti₃ octahedron, angles 87 to 93°]"}, "lowest_mixture_of_other_formulas": [{"formula": "TiV2N", "space_group": "P4/nmm", "share_of_atoms": 0.533, "formation_energy_eV_per_atom": -1.007, "structure_is_from": "Alexandria"}, {"formula": "Ti6N5", "space_group": "C2/m", "share_of_atoms": 0.367, "formation_energy_eV_per_atom": -1.854, "structure_is_from": "Alexandria"}, {"formula": "V2N", "space_group": "P-31m", "share_of_atoms": 0.1, "formation_energy_eV_per_atom": -1.094, "structure_is_from": "the Materials Project"}], "energy_above_that_mixture_meV_per_atom": 75}, "structure": {"cell": {"a": 5.005, "b": 4.603, "c": 5.818, "beta": 90.2}, "sites": [["Ti", "4e", 0.0829, 0.2475, 0.1266], ["V", "4e", 0.4203, 0.7402, 0.1145], ["N", "4e", 0.2616, 0.5039, 0.3744]], "relaxed_in": "r²SCAN", "before_relaxation": {"source": "a calculated one from the Alexandria database", "space_group": "P2_1/c", "cell": {"a": 5.044, "b": 4.634, "c": 5.836, "beta": 90.08}, "sites": [["Ti", "4e", 0.0831, 0.2477, 0.1259], ["V", "4e", 0.4208, 0.7436, 0.1156], ["N", "4e", 0.2604, 0.5044, 0.3732]]}}, "notes_on_the_results": {"notes": ["Through its 3 N, Ti shares an edge with 1 Ti, and corners with 4 Ti (Ti–N–Ti 87 to 89°) and 9 V. Through its 3 N, V shares an edge with 1 V, and corners with 9 Ti and 4 V (V–N–V 92 to 93°).", "The crystal lies 97 meV per atom above another structure of this formula, one from our own calculations in space group P4/nmm. That structure has a formation energy of −1.349 eV per atom and 11.0 Å³ per atom, and is listed with 6 atoms in its primitive cell. On its own mesh of k-points, that structure's gap is zero in r²SCAN.", "No lower state came from starting with parallel or opposed spins."]}, "run_times": {"relaxation_and_ground_state": ["The learned potential PET-OMat, first guess at the structure, which DFT may not use (12 atoms): 12 s on 4 vCPUs (AMD EPYC).", "r²SCAN single point, 2 runs (12 atoms): 12 s (240 k-points, light settings) and 15 s (72 k-points, spin-polarised) on 4 vCPUs (Intel Xeon).", "r²SCAN single point, 9 runs: from 8 s (12 atoms, 240 k-points, spin-polarised, light settings) to 28 s (24 atoms, 120 k-points, spin-polarised, light settings) on 16 vCPUs (Intel Xeon), summing to 2.2 min.", "r²SCAN relaxation (12 atoms, 300 k-points, 6 steps): 11 s on 16 vCPUs (Intel Xeon).", "r²SCAN single point with band energies (12 atoms, 320 k-points, bands at 426 k-points): 12 s on 16 vCPUs (Intel Xeon).", "Together these used 44 vCPU-minutes."]}}